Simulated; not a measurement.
{"formula": "Li2PbGeS4", "space_group": "I-42m", "property": "band gap under pressure", "method": {"name": "r²SCAN, from cells of slightly less and more volume with the shape and atoms relaxed, at 0 K", "program": "dft", "known_error": "In our tests of r²SCAN on nine mostly stiff crystals without moments, the gap's dE/d ln V was on average 1.0 eV from the measured one and its dE/dP 7 meV per GPa, though a soft crystal's error per GPa can be many times that."}, "notes": ["The slopes leave out spin–orbit coupling, which can change them.", "The remaining notes are on the crystal's structure and ground state.", "The gap in r²SCAN is typically 20 to 30% too narrow, by our tests.", "With spin–orbit coupling a gap in r²SCAN is usually too narrow, so it needn't be nearer the real one than the gap without."], "caution": "Some of these results are doubtful; see the notes after them.", "structure": {"cell": {"a": 6.523, "c": 7.872}, "sites": [["Li", "4d", 0, 0.5, 0.25], ["Pb", "2a", 0, 0, 0], ["Ge", "2b", 0, 0, 0.5], ["S", "8i", 0.197, 0.197, 0.3388]], "relaxed_in": "r²SCAN", "starting_structure": "a measured one from the Crystallography Open Database"}, "values": {"gap_slope_with_pressure_meV_per_GPa": null, "gap_slope_with_log_volume_eV": null, "least_direct_gap_slope_with_log_volume_eV": -1.1, "hydrostatic_bulk_modulus_GPa": 45.2}, "ground_state": {"method": "r²SCAN", "program": "dft", "energy_above_hull_meV_per_atom": 0, "band_gap_eV": 2.64, "band_gap_with_spin_orbit_eV": 1.75, "magnetic_order": "none"}, "notes_on_the_results": {"notes": ["With 2% less and more volume (steps of 0.02 in ln V), and the shape and atoms relaxed, the pressure changes by +0.95 and −0.86 GPa, which is a bulk modulus of 45.2 GPa. Each 1% of volume changes a by 0.20% and c by 0.61%.", "The r²SCAN gap changes by +9 meV when squeezed and by −19 meV when stretched. Those make no single slope. The squeezed side alone gives a dE/d ln V of −0.45 eV and the stretched side −0.97, and neither counts as a result.", "The least direct gap changes by +20 meV when squeezed and by −24 meV when stretched, so its dE/d ln V is −1.10 eV and its dE/dP is 24.4 meV per GPa.", "Its elastic constants give a hydrostatic bulk modulus of 41.2 GPa instead, so the modulus and any slopes are rough."]}, "run_times": {"this_property": ["r²SCAN relaxation in a fixed cell, 5 runs (8 atoms, 6×6×6 k-mesh): from 11 s (1 step) to 25 s (4 steps) on 4 vCPUs (AMD EPYC), summing to 84 s.", "r²SCAN single point with band energies, 3 runs (8 atoms, 75 k-points, bands at 40 k-points): 10 to 11 s each on 4 vCPUs (AMD EPYC), summing to 31 s.", "Together these used 7.7 vCPU-minutes."]}}